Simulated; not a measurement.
{"formula": "Ca3Rh", "space_group": "Pnma", "property": "optical response and colour of a metal", "method": {"name": "r²SCAN", "program": "dft", "known_error": "In our tests on 21 metals, its reflectance near 633 nm missed the measured one by 4 percentage points in the median, but by 19 to 28 in copper, TiN and AuAl₂, and in an earlier test by 38 in VN."}, "notes": ["The spectrum is that of independent particles, without local fields or spin–orbit coupling. The free electrons' damping isn't calculated, but taken as 0.1 eV. The transitions between bands are smeared by 0.1 eV, and their lifetimes, which would smooth peaks and dips, are left out.", "A reflectance is a flat surface's at normal incidence, and the colour is that of its mirror reflection in daylight. They and ε are means over polarisations. The film is free-standing and has that mean ε, and the sunlight is AM1.5G. The sphere is far smaller than the wavelength, and a value for a range is a mean over photon energy.", "The lowest plasmon is taken as the first energy at which ε₁ rises through zero with an ε₂ under 2, or under 5 if that zero is sharp. The strongest peak of energy loss can lie far higher. Over 8 eV ε₁ often grazes zero, so the plasmon can be many eV wide, and another zero could have counted. Its energy hasn't been tested against measurement."], "values": {"unscreened_plasma_energy_of_free_electrons_eV": 2.62, "least_unscreened_plasma_energy_over_polarisations_eV": 2.32, "polarisation_of_plasmon_and_onset": "along c", "lowest_plasmon_eV": 8.53, "interband_onset_eV": null, "reflectance_percent": {"450 nm": 49, "550 nm": 51, "633 nm": 54, "650 nm": 54}, "permittivity_at_633_nm": {"ε1": -4.2, "ε2": 12}, "interband_ε2": {"0.5 eV": 58, "0.75 eV": 43, "1 eV": 32, "1.25 eV": 21, "1.5 eV": 14, "2 eV": 11, "3 eV": 7.1, "5 eV": 2.3}, "plasmonic_quality_−ε1/ε2_at_633_nm": 0.36, "colour_CIELAB": {"L*": 77, "a*": 1, "b*": 2, "C*": 3}, "sunlight_absorbed_by_an_opaque_piece_percent": 42, "daylight_through_a_10_nm_film_percent": 40, "width_of_hyperbolic_range_eV": 0.0, "absorption_of_a_small_sphere_in_water_um2_per_um3": {"400 to 700 nm": 30, "700 to 1350 nm": 7.8}, "mean_interband_ε2_from_800_to_2500_nm": 32}, "structure": {"cell": {"a": 7.673, "b": 9.492, "c": 6.494}, "sites": [["Ca", "4c", 0.0454, 0.25, 0.1435], ["Ca", "8d", 0.1668, 0.069, 0.6616], ["Rh", "4c", 0.3755, 0.25, 0.9587]], "relaxed_in": "r²SCAN", "starting_structure": "a calculated one from the Alexandria database"}, "ground_state": {"method": "r²SCAN", "program": "dft", "energy_above_hull_meV_per_atom": 0, "magnetic_order": "none"}, "notes_on_the_results": {"notes": ["The free electrons' plasma energy is 2.62 eV (2.3 along a, 2.7 along b and 2.9 along c). The plasmon is given for light polarised along c, where the crystal conducts best. That polarisation's ε₁ first rises through zero at 5.60 eV, but with an ε₂ of 2.1 that is too damped to count as a plasmon. With such a loss a zero counts only if its width is under a fifth of its energy, and this one's width is 3.13 eV. The lowest zero that is sharp, or has little loss, is the plasmon at 8.53 eV.", "For light polarised along c, the ε₂ of the transitions between bands is already over 1 at 0.3 eV, the lowest energy that is looked at, so no onset is given. A clear window, in which it stays under 1 just above the plasmon, is looked for only where the plasmon lies under 5 eV.", "At 633 nm, depending on the polarisation, it reflects 48% along a, 57% along b and 57% along c, a contrast of 10 points by the unrounded values.", "Between 0.5 and 5 eV, a small sphere of it in water absorbs with its most prominent peak at 4.45 eV, where its cross-section for each volume is 123 μm² per μm³ and ε is −2.0 + 2.3i for the polarisation that absorbs most. The sphere's plasmon needs ε₁ near −3.5 and a small ε₂.", "From 5.60 eV to 6.19 eV, ε₁ is negative for one polarisation and positive for another, and that is the widest of several such stretches. But to count as hyperbolic it has to be larger in size than ε₂ in both, and no such range is 0.05 eV wide. Within that stretch it comes nearest at 6.04 eV, where ε is 0.03 + 3.3i along a, −0.45 + 1.9i along b and 0.38 + 2.5i along c."]}, "run_times": {"this_property": ["r²SCAN single point with independent-particle optics (16 atoms, 144 k-points, 72-point k-mesh for the optics, 306 bands, k·p interpolation between the k-points): 76 s on 16 vCPUs (AMD EPYC)."]}}